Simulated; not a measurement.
{"formula": "Rh3SbTe", "space_group": "Pmc2_1", "property": "plasma frequency and Fermi velocity", "method": {"name": "r²SCAN", "program": "The DFT code and BoltzTraP2 26.3.1", "known_error": "In our tests on 28 metals, its plasma frequencies missed the measured ones by 13% in the median and were mostly too high, most of all in the magnets Fe and FeSn, at 1.7 and 2.6 times the measured."}, "notes": ["BoltzTraP2 interpolated the bands from 1200 irreducible k-points. The sums over the Fermi surface are at 300 K, without spin–orbit coupling. The plasma frequency is Drude's, unscreened. All electrons are taken to have one mean free path λ, which isn't calculated. Correlations that make electrons heavier are left out."], "structure": {"cell": {"a": 4.114, "b": 7.551, "c": 6.259}, "sites": [["Rh", "2a", 0, 0.0687, 0], ["Rh", "2a", 0, 0.3029, 0.4004], ["Rh", "2b", 0.5, 0.1794, 0.6861], ["Sb", "2b", 0.5, 0.1519, 0.2551], ["Te", "2a", 0, 0.3687, 0.7967]], "relaxed_in": "r²SCAN", "starting_structure": "a calculated one from the Alexandria database"}, "values": {"plasma_frequency_eV": 2.82, "rms_fermi_velocity_1e5_m_per_s": 3.45, "resistivity_times_mean_free_path_1e-16_ohm_m2": 22.7, "lowest_plasma_frequency_eV": 1.87, "highest_plasma_frequency_eV": 3.25, "resistivity_times_mean_free_path_along_best_axis_1e-16_ohm_m2": 17.3, "resistivity_times_mean_free_path_along_worst_axis_1e-16_ohm_m2": 44.1}, "ground_state": {"method": "r²SCAN", "program": "dft", "energy_above_hull_meV_per_atom": 33, "magnetic_order": "none"}, "notes_on_the_results": {"notes": ["The plasma frequency is 3.25 eV along a, 3.13 along c and 1.87 along b, with a root mean square of 2.82. On their own k-mesh, these sums have 0.50 states per eV and atom at the Fermi level.", "The resistivity times λ is 17.3 × 10⁻¹⁶ Ω m² along c, 19.4 along a and 44.1 along b, with a harmonic mean of 22.7."]}, "run_times": {"this_property": ["r²SCAN single point with band energies, 7 runs (10 atoms, 224 k-points): from 12 s (bands at 81 k-points) to 54 s (bands at 1,200 k-points) on 16 vCPUs (AMD EPYC), summing to 3.6 min.", "BoltzTraP2, band interpolation and Boltzmann transport, 4 runs (10 atoms, 4 bands): from 3 s (192 irreducible k-points) to 9 s (1,200 irreducible k-points) on 4 vCPUs (AMD EPYC), summing to 20 s.", "Together these used 59 vCPU-minutes."]}}